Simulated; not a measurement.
{"formula": "CO2", "space_group": "P4_2/mnm", "property": "surface energy and band edges", "of": {"face": "(1 0 1)", "termination": "O, with C at 0.61 Å beneath it as cut"}, "method": {"name": "r²SCAN+rVV10 on a slab, with HSE06 for the band edges that are marked so", "program": "dft", "known_error": "In our tests on ten faces, ionisation energies were on average 0.4 eV off in HSE06 and 0.8 in r²SCAN, and up to 1.1 and 1.7 too low (MgO), and seven faces' affinities 0.3 and 0.4 eV off on average, and up to 0.9 and 1.2; the surface energy is untested."}, "notes": ["Layers, chains or molecules can stay where the learned potential left them, with forces under the limit, so the outer atoms' moves are unsure.", "The cut breaks no bond between nearest neighbours.", "The slab is bare and stoichiometric. A learned potential (PET-OMat) chose its cut and starting positions, from which r²SCAN+rVV10 relaxed it, with its middle held. A reconstruction may have been missed.", "The remaining notes are on the crystal's structure and ground state.", "In a crystal of molecules, the gap in r²SCAN+rVV10 was typically 35 to 45% narrower than by G₀W₀ in our tests."], "caution": "Some of these results are doubtful; see the notes after them.", "structure": {"cell": {"a": 4.193, "c": 4.605}, "sites": [["C", "2a", 0, 0, 0], ["O", "4f", 0.1957, 0.1957, 0]], "relaxed_in": "r²SCAN+rVV10", "starting_structure": "a calculated one from the Open Quantum Materials Database", "slab": {"atoms": 42, "thickness_A": 21.7, "surface_cell": {"a": 4.19, "b": 6.23, "gamma": 90.0}}}, "values": {"surface_energy_J_per_m2": 0.11, "ionisation_energy_eV": 9.01, "electron_affinity_eV": 1.82, "ionisation_energy_hse06_eV": 9.83, "electron_affinity_hse06_eV": 1.41, "gap_at_face_eV": 7.19, "tensile_surface_stress_averaged_over_directions_N_per_m": 0.0, "outer_atoms_move_out_from_slab_middle_A": {"O": 0.06}}, "ground_state": {"method": "r²SCAN+rVV10", "program": "dft", "energy_above_hull_meV_per_atom": 9, "magnetic_order": "none"}, "notes_on_the_results": {"notes": ["The gap is wider than any in our tests, so the band edges may be off by more than in those.", "The remaining notes are on the crystal's structure and ground state.", "The crystal's relaxation began in space group Pnnm with 6 atoms in the primitive cell, and ended within 0.03 Å of the higher symmetry of space group P4_2/mnm.", "The crystal lies 9 meV per atom above another structure of this formula, a measured one (COD 9007643) in space group Pa-3."]}, "run_times": {"this_property": ["The learned potential PET-OMat, first guess at the structure, which DFT may not use (6 atoms): 9 s on 4 vCPUs (Intel Xeon).", "The learned potential PET-OMat, screening and relaxations of candidate slabs, 3 runs (at most 128 atoms): from 60 s (1 face) to 5.0 min (12 faces) on 16 vCPUs (Intel Xeon), summing to 7.2 min.", "r²SCAN+rVV10 relaxation in a fixed cell, 8 runs (cell with vacuum): from 31 s (42 atoms, 12 k-points, 3 steps) to 1.8 min (48 atoms, 8 k-points, 5 steps) on 16 vCPUs, summing to 7.4 min.", "r²SCAN+rVV10 single point, 7 runs (cell with vacuum): from 17 s (30 atoms, 20 k-points) to 62 s (72 atoms, 15 k-points) on 16 vCPUs (AMD EPYC), summing to 3.6 min.", "r²SCAN+rVV10 single point, 9 runs: from 4 s (6 atoms, 150 k-points) to 39 s (30 atoms, 6 k-points, cell with vacuum) on 4 vCPUs, summing to 2.5 min.", "r²SCAN+rVV10 single point with band energies, 4 runs (cell with vacuum): from 35 s (42 atoms, 20 k-points, bands at 26 k-points) to 2.3 min (72 atoms, 15 k-points, bands at 35 k-points) on 16 vCPUs, summing to 5.1 min.", "r²SCAN+rVV10 single point with band energies, 2 runs (6 atoms, bands at 1 k-point): 4 s (64 k-points) and 4 s (5×5×5 k-mesh) on 4 vCPUs (Intel Xeon).", "HSE06 single point, 5 runs: from 7 s (6 atoms, 64 k-points) to 2.6 min (48 atoms, 6 k-points, cell with vacuum) on 16 vCPUs, summing to 5.5 min.", "Together these used 7.9 vCPU-hours.", "These runs were for 4 cuts of its faces together."]}}